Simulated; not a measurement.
{"formula": "Sr2Pt5Cu5", "space_group": "Pmmm", "property": "orbital make-up of the electronic states", "method": {"name": "r²SCAN, with Löwdin's projections of the states", "program": "our DFT code", "known_error": "In our tests on 61 crystals, our DFT code and VASP agreed within 0.05 eV on a centre and 1 point on a share nine times in ten, but another choice of orbitals often changes a share by 10 to 60% of itself, and typically moves a centre by 0.1 eV, or by 0.3 for an early metal's d and 0.7 for a metal's p."}, "notes": ["Our DFT code projects the states on free atoms' orbitals, made orthogonal by Löwdin's method, and our own script averages over energy, so counts and shares are approximate.", "A shell's centre is the mean energy of the middle 80% of its filled states, over all its element's atoms, and its marks are the means around their 10% and 90% points. Its count includes its share of the bonds, so a formally empty shell has one too.", "Energies are from the Fermi level, and states are counted down to −12 eV. A shell may have gaps between its marks, so its centre is a mean and needn't be a level. Weight in a distant band can pull a mark far out, and the centre too.", "Densities of states are of both spins, and are converged to about 5%, except beside narrow peaks and in dips. Those at the Fermi level are averaged over about 0.1 eV, so beside a steep edge they take in its tail.", "The rest of the states lies in shells that aren't named, such as most elements' outer s, or in no orbital, as between the atoms. Most metals' empty p shells aren't projected on, so their neighbours' counts and shares take in part of that weight.", "The empty d shell of Sr is projected on for the shares, and not for the counts.", "The d shell of Sr is wide enough to take in part of the neighbours' states, so its weight at the Fermi level can be too high.", "These states are calculated without spin–orbit coupling, which would split Pt 5d."], "structure": {"cell": {"a": 4.079, "b": 5.48, "c": 9.139}, "sites": [["Sr", "1a", 0, 0, 0], ["Sr", "1g", 0, 0.5, 0.5], ["Pt", "1d", 0.5, 0, 0.5], ["Pt", "4v", 0.5, 0.2523, 0.2432], ["Cu", "1f", 0.5, 0.5, 0], ["Cu", "2q", 0, 0, 0.331], ["Cu", "2r", 0, 0.5, 0.158]], "relaxed_in": "r²SCAN", "starting_structure": "a calculated one from the Alexandria database"}, "values": {"filled_shells": {"Pt 5d": {"electrons_per_atom": 9.2, "centre_eV": -3.03, "lower_mark_eV": -5.0, "upper_mark_eV": -1.0}, "Cu 3d": {"electrons_per_atom": 9.8, "centre_eV": -2.61, "lower_mark_eV": -4.1, "upper_mark_eV": -1.4}}, "states_at_the_fermi_level_per_eV_per_atom": 0.34, "mean_states_per_eV_per_atom_in_ranges_from_the_fermi_level": {"−1.5 to 0 eV": 0.89, "−0.3 to 0 eV": 0.51, "0 to 0.3 eV": 0.31, "0 to 1.5 eV": 0.3}, "shares_at_the_fermi_level_percent": {"Pt 5d": 51, "Cu 3d": 16, "Sr 4d": 5, "the rest": 28}, "states_at_the_fermi_level_per_eV_per_atom_of_its_element": {"Sr 4d": 0.11, "Pt 5d": 0.41, "Cu 3d": 0.13}}, "ground_state": {"method": "r²SCAN", "program": "our DFT code", "energy_above_hull_meV_per_atom": 0, "magnetic_order": "none"}, "notes_on_the_results": {"notes": ["Within 1.5 eV of the Fermi level the density of states, per eV and atom and averaged over about 0.1 eV, is highest (2.03) at the lower end of that range. Within 1.5 eV of the Fermi level it is lowest (0.25) at +0.55 eV."]}, "run_times": {"this_property": ["Our DFT code, r²SCAN single point with density of states, 2 runs (12 atoms, 252 k-points, 1,536-point k-mesh for the density of states): 78 s to 2.4 min each on 16 vCPUs (Intel Xeon).", "Of these, the runs added for the analysis of the shells (methods run: r²SCAN) used 38 vCPU-minutes.", "Of these, the runs added for the analysis of the Fermi level (methods run: r²SCAN) used 21 vCPU-minutes.", "A calculation may also rest on runs that weren't added for it."]}}